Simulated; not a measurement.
{"formula": "Ac2GeI2", "space_group": "R-3m", "property": "one free layer's structure and bands, and the energy to peel it off the crystal", "method": {"name": "r²SCAN+rVV10, with HSE06 for the gap that is marked so", "program": "dft", "known_error": "In our tests its exfoliation energies lay within the wide scatter of measurements for three crystals and 35% under the one measurement for a fourth, the gaps of 11 monolayers were on average a fifth narrower than tunnelling spectra give on a substrate (which itself narrows them), and the ionisation energies of three dichalcogenides were within 0.15 eV of the usual values on a substrate, so that with the narrow gaps their affinities came out 0.4 to 0.6 eV too large, while wide-gap BN's ionisation energy was 1.5 eV too small. Those tests were all without HSE06."}, "notes": ["The layer's other figures leave out spin–orbit coupling.", "The shortest contact between the crystal's layers is I–I.", "The layer was relaxed with about 14 Å of vacuum between its images, keeping its symmetry, and wasn't tested for distortions or unstable vibrations. Its cell is converged to about 0.3% by its stress, with any steps made between relaxations in fixed cells.", "The space group and the ground state are the bulk crystal's, as are the sizes of the errors in the later notes, though their warnings about the method hold for the layer too."], "caution": "Some of these results are doubtful; see the notes after them.", "values": {"exfoliation_energy_meV_per_Å2": 11.5, "exfoliation_energy_meV_per_atom": 43, "layer_band_gap_eV": 0.7, "layer_gap_is_direct": true, "layer_valence_top_at": "M", "layer_conduction_bottom_at": "M", "layer_band_gap_hse06_eV": 0.9, "layer_band_gap_with_spin_orbit_eV": 0.62, "layer_ionisation_energy_eV": 4.94, "layer_electron_affinity_eV": 4.24, "layer_magnetic_order": "none", "layer_thickness_between_outermost_nuclei_Å": 7.71, "layer_strain_when_freed_percent": 0.0, "layer_spacing_in_the_crystal_Å": 11.01, "shortest_contact_between_layers_Å": 4.26}, "structure": {"free_layer": {"layer_group_in_its_standard_setting": "p-3m1", "cell": {"a": 4.651, "b": 4.651, "gamma": 120.0}, "columns": ["element", "x", "y", "height_Å"], "atoms": [["Ac", 0.6667, 0.3333, -1.73], ["Ac", 0.3333, 0.6667, 1.73], ["Ge", 0.0, 0.0, 0.0], ["I", 0.3333, 0.6667, -3.853], ["I", 0.6667, 0.3333, 3.853]], "relaxed_in": "r²SCAN+rVV10"}, "bulk_crystal": {"cell": {"a": 4.651, "c": 33.017}, "sites": [["Ac", "6c", 0, 0, 0.3857], ["Ge", "3a", 0, 0, 0], ["I", "6c", 0, 0, 0.2168]], "relaxed_in": "r²SCAN+rVV10", "starting_structure": "a calculated one, made by putting other elements into a structure from the Materials Project or the Crystallography Open Database and relaxing it with the learned potential PET-OMat"}}, "ground_state": {"method": "r²SCAN+rVV10", "program": "dft", "energy_above_hull_meV_per_atom": 0, "magnetic_order": "none"}, "notes_on_the_results": {"notes": ["Where the edges lie is less sure than the gap, since other valleys may come close.", "In HSE06, by the DFT code, at the same positions and without spin–orbit coupling, the layer's gap is 0.90 eV, direct or nearly so. The crystal's gap in HSE06 is 0.87 eV.", "In the DFT code's r²SCAN+rVV10, the layer's gap is 0.62 eV with spin–orbit coupling and 0.70 eV without.", "The remaining notes are on the crystal's structure and ground state.", "An estimate puts this formula's other structure higher. It rests on a stored DFT result in the DFT code's r²SCAN+D4, shifted by a fit to the scale of the DFT code's r²SCAN+rVV10. Only the shift depends on a structure that a learned potential relaxed.", "At its size, the gap in r²SCAN+rVV10 is typically 20 to 40% too narrow, by our tests, and can be under half the real one."]}, "run_times": {"this_property": ["r²SCAN+rVV10 single point, 7 runs (5 atoms): from 17 s (36 k-points, cell with vacuum) to 57 s (196 k-points) on 4 vCPUs, summing to 3.5 min.", "r²SCAN+rVV10 relaxation in a fixed cell (5 atoms, 49 k-points, cell with vacuum, 3 steps): 58 s on 4 vCPUs (AMD EPYC).", "r²SCAN+rVV10 single point with band energies, 4 runs (5 atoms, 49 k-points, cell with vacuum): from 17 s (bands at 5 k-points) to 28 s (bands at 39 k-points) on 4 vCPUs, summing to 85 s.", "HSE06 single point with band energies, 2 runs (5 atoms): 25 s (100 k-points, bands at 1 k-point) and 26 s (36 k-points, bands at 2 k-points, cell with vacuum) on 16 vCPUs (AMD EPYC).", "r²SCAN+rVV10+SOC single point with band energies (5 atoms, 36 k-points, bands at 8 k-points, cell with vacuum): 30 s on 16 vCPUs (AMD EPYC).", "Together these used 45 vCPU-minutes."]}}